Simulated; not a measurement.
{"formula": "Ba2SrPt7B2", "space_group": "R-3m", "property": "orbital make-up of the electronic states", "method": {"name": "r²SCAN, with Löwdin's projections of the states", "program": "our DFT code", "known_error": "In our tests on 61 crystals, our DFT code and VASP agreed within 0.05 eV on a centre and 1 point on a share nine times in ten, but another choice of orbitals often changes a share by 10 to 60% of itself, and typically moves a centre by 0.1 eV, or by 0.3 for an early metal's d and 0.7 for a metal's p."}, "notes": ["Our DFT code projects the states on free atoms' orbitals, made orthogonal by Löwdin's method, and our own script averages over energy, so counts and shares are approximate.", "A shell's centre is the mean energy of the middle 80% of its filled states, over all its element's atoms, and its marks are the means around their 10% and 90% points. Its count includes its share of the bonds, so a formally empty shell has one too.", "Energies are from the Fermi level, and states are counted down to −12 eV, or −17 for Ba 5p and B 2p. A shell may have gaps between its marks, so its centre is a mean and needn't be a level. Weight in a distant band can pull a mark far out, and the centre too.", "Densities of states are of both spins, and are converged to about 5%, except beside narrow peaks and in dips. Those at the Fermi level are averaged over about 0.1 eV, so beside a steep edge they take in its tail.", "The rest of the states lies in shells that aren't named, such as most elements' outer s, or in no orbital, as between the atoms. Most metals' empty p shells aren't projected on, so their neighbours' counts and shares take in part of that weight.", "The empty d shells of Ba and Sr are projected on for the shares, and not for the counts.", "The d shells of Ba and Sr are wide enough to take in part of the neighbours' states, so their weight at the Fermi level can be too high.", "These states are calculated without spin–orbit coupling, which would split Ba 5p and Pt 5d."], "values": {"filled_shells": {"Ba 5p": {"electrons_per_atom": 5.9, "centre_eV": -13.58, "lower_mark_eV": -14.3, "upper_mark_eV": -12.3}, "Pt 5d": {"electrons_per_atom": 9.1, "centre_eV": -3.51, "lower_mark_eV": -5.9, "upper_mark_eV": -1.7}, "B 2p": {"electrons_per_atom": 2.6, "centre_eV": -5.25, "lower_mark_eV": -7.4, "upper_mark_eV": -1.1}}, "states_at_the_fermi_level_per_eV_per_atom": 0.18, "mean_states_per_eV_per_atom_in_ranges_from_the_fermi_level": {"−1.5 to 0 eV": 0.38, "−0.3 to 0 eV": 0.19, "0 to 0.3 eV": 0.19, "0 to 1.5 eV": 0.35}, "shares_at_the_fermi_level_percent": {"Pt 5d": 40, "Ba 5d": 18, "B 2p": 16, "Sr 4d": 3, "the rest": 22}, "states_at_the_fermi_level_per_eV_per_atom_of_its_element": {"Ba 5d": 0.2, "Sr 4d": 0.076, "Pt 5d": 0.13, "B 2p": 0.18}}, "structure": {"cell": {"a": 5.642, "c": 23.687}, "sites": [["Ba", "6c", 0, 0, 0.1432], ["Sr", "3a", 0, 0, 0], ["Pt", "3b", 0, 0, 0.5], ["Pt", "18h", 0.1645, 0.8355, 0.3958], ["B", "6c", 0, 0, 0.3302]], "relaxed_in": "r²SCAN", "starting_structure": "a calculated one from the Open Quantum Materials Database"}, "ground_state": {"method": "r²SCAN", "program": "our DFT code", "energy_above_hull_meV_per_atom": 0, "magnetic_order": "none"}, "notes_on_the_results": {"notes": ["Within 1.5 eV of the Fermi level the density of states, per eV and atom and averaged over about 0.1 eV, is highest (0.54) at −1.40 eV. Within 1.5 eV of the Fermi level it is lowest (0.17) at −0.10 eV."]}, "run_times": {"this_property": ["Our DFT code, r²SCAN single point with density of states, 2 runs (12 atoms, 8×8×8 k-mesh, 14×14×14 k-mesh for the density of states): 43 to 49 s each on 16 vCPUs (AMD EPYC).", "Of these, the runs added for the analysis of the shells (methods run: r²SCAN) used 13 vCPU-minutes.", "Of these, the runs added for the analysis of the Fermi level (methods run: r²SCAN) used 11 vCPU-minutes.", "A calculation may also rest on runs that weren't added for it."]}}